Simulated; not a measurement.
{"formula": "C24H18Cl4N2O8", "space_group": "P-1", "property": "orbital make-up of the electronic states", "method": {"name": "r²SCAN+rVV10, with Löwdin's projections of the states", "program": "our DFT code", "known_error": "In our tests on 61 crystals, our DFT code and VASP agreed within 0.05 eV on a centre and 1 point on a share nine times in ten, but another choice of orbitals often changes a share by 10 to 60% of itself, and typically moves a centre by 0.1 eV, or by 0.3 for an early metal's d and 0.7 for a metal's p."}, "notes": ["Our DFT code projects the states on free atoms' orbitals, made orthogonal by Löwdin's method, and our own script averages over energy, so counts and shares are approximate.", "A shell's centre is the mean energy of the middle 80% of its filled states, over all its element's atoms, and its marks are the means around their 10% and 90% points. Its count includes its share of the bonds, so a formally empty shell has one too.", "Energies are from the valence-band top, and states are counted down to −12 eV. A shell may have gaps between its marks, so its centre is a mean and needn't be a level. Weight in a distant band can pull a mark far out, and the centre too.", "The shares of the highest filled and the lowest empty state are means over any states that are degenerate with them. Those within 0.3 eV can differ, since a flatter band nearby can outweigh that state.", "The rest of the states lies in shells that aren't named, such as most elements' outer s, or in no orbital, as between the atoms."], "caution": "Some of these results are doubtful; see the notes after them.", "structure": {"cell": {"a": 4.975, "b": 9.325, "c": 13.137, "alpha": 96.86, "beta": 100.05, "gamma": 104.4}, "sites": [["C", "2i", 0.0172, 0.388, 0.3719], ["C", "2i", 0.0487, 0.0942, 0.9212], ["C", "2i", 0.0918, 0.5536, 0.2382], ["C", "2i", 0.1154, 0.8715, 0.994], ["C", "2i", 0.1379, 0.0205, 0.4123], ["C", "2i", 0.141, 0.4314, 0.2808], ["C", "2i", 0.1371, 0.1003, 0.5978], ["C", "2i", 0.1508, 0.9684, 0.9198], ["C", "2i", 0.2598, 0.1156, 0.5132], ["C", "2i", 0.3067, 0.3526, 0.235], ["C", "2i", 0.3682, 0.5234, 0.1142], ["C", "2i", 0.4227, 0.3989, 0.1515], ["H", "2i", 0.0365, 0.3793, 0.733], ["H", "2i", 0.1057, 0.7298, 0.645], ["H", "2i", 0.1225, 0.5438, 0.6093], ["H", "2i", 0.1531, 0.1596, 0.7496], ["H", "2i", 0.1548, 0.6843, 0.1248], ["H", "2i", 0.1852, 0.4023, 0.4412], ["H", "2i", 0.3428, 0.2537, 0.2648], ["H", "2i", 0.4505, 0.5724, 0.0518], ["H", "2i", 0.4498, 0.6624, 0.885], ["O", "2i", 0.0796, 0.1867, 0.8586], ["O", "2i", 0.2063, 0.7592, 0.9964], ["O", "2i", 0.2431, 0.0308, 0.3351], ["O", "2i", 0.2454, 0.1888, 0.6877], ["N", "2i", 0.2034, 0.5949, 0.1574], ["Cl", "2i", 0.3458, 0.9341, 0.8267], ["Cl", "2i", 0.428, 0.7472, 0.4769]], "relaxed_in": "r²SCAN+rVV10", "starting_structure": "a measured one from the Crystallography Open Database"}, "values": {"filled_shells": {"C 2p": {"electrons_per_atom": 2.5, "centre_eV": -6.07, "lower_mark_eV": -9.9, "upper_mark_eV": -2.1}, "H 1s": {"electrons_per_atom": 0.6, "centre_eV": -6.83, "lower_mark_eV": -10.7, "upper_mark_eV": -4.3}, "O 2p": {"electrons_per_atom": 4.6, "centre_eV": -4.52, "lower_mark_eV": -8.5, "upper_mark_eV": -1.4}, "N 2p": {"electrons_per_atom": 3.1, "centre_eV": -7.37, "lower_mark_eV": -11.1, "upper_mark_eV": -3.6}, "Cl 3p": {"electrons_per_atom": 5.1, "centre_eV": -3.97, "lower_mark_eV": -7.2, "upper_mark_eV": -2.0}}, "shares_within_0.3_eV_of_the_valence_band_top_percent": {"C 2p": 53, "O 2p": 25, "Cl 3p": 20, "the rest": 2}, "shares_within_0.3_eV_of_the_conduction_band_bottom_percent": {"C 2p": 52, "O 2p": 44, "Cl 3p": 1, "the rest": 2}, "shares_of_the_highest_filled_state_percent": {"C 2p": 54, "O 2p": 25, "Cl 3p": 19, "the rest": 2}, "shares_of_the_lowest_empty_state_percent": {"C 2p": 52, "O 2p": 43, "Cl 3p": 3, "the rest": 3}}, "ground_state": {"method": "r²SCAN+rVV10", "program": "our DFT code", "energy_above_hull_meV_per_atom": 290, "magnetic_order": "none"}, "notes_on_the_results": {"notes": ["What a shell has below the lowest energy that is counted, as in the 2s bands of N, O and F, is left out, so its count can be short. That limit may run through a band here, so the marks and centres of H 1s and N 2p may depend on it.", "The remaining notes are on the crystal's structure and ground state.", "In our tests on crystals of molecules, so narrow a gap in r²SCAN+rVV10 was typically 25 to 40% narrower than HSE06's, which may itself be too narrow."]}, "run_times": {"this_property": ["Our DFT code, r²SCAN+rVV10 single point with density of states (56 atoms, 72 k-points, 420-point k-mesh for the density of states): 2.5 min on 16 vCPUs (AMD EPYC)."]}}